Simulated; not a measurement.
{"formula": "SrY2Mg9", "space_group": "R-3m", "property": "Bader charges", "method": {"name": "r²SCAN, with Bader's analysis of the density", "program": "our DFT code", "known_error": "In our tests on over 100 crystals, our DFT code's and VASP's mean charges of an element differed by 0.01 e in the median, and by about 0.3 e at most, in perchlorates, where our DFT code's match a calculation with all the electrons."}, "notes": ["A Bader charge is not an oxidation state: in a salt it's usually smaller, and in an alloy it also counts how the atoms share the space.", "Our own script averages the atoms' charges, and gives any maximum of the density on a bond between two like atoms of a non-metal or metalloid to those atoms.", "Electrons between the atoms, as in an electride, count as an atom's unless the density has a maximum there."], "caution": "Some of these results are doubtful; see the notes after them.", "structure": {"cell": {"a": 6.14, "c": 29.625}, "sites": [["Sr", "3a", 0, 0, 0], ["Y", "6c", 0, 0, 0.1469], ["Mg", "3b", 0, 0, 0.5], ["Mg", "6c", 0, 0, 0.3344], ["Mg", "18h", 0.164, 0.836, 0.2478]], "relaxed_in": "r²SCAN", "starting_structure": "a calculated one from the Alexandria database"}, "values": {"mean_charges_e": {"Sr": 1.27, "Y": 1.17, "Mg": null}, "mean_basin_volumes_Å3": {"Sr": 23.5, "Y": 24.1, "Mg": 26.6}, "electrons_outside_the_atoms_per_formula_unit": null}, "ground_state": {"method": "r²SCAN", "program": "our DFT code", "energy_above_hull_meV_per_atom": 14, "magnetic_order": "antiferromagnetic"}, "notes_on_the_results": {"notes": ["The density has maxima away from the nuclei, whose 1.07 electrons per formula unit belong to no atom.", "Some are so faint that a small change of the density could remove them. Mg has −0.28 e with them and about −0.40 without, so its charge is not settled.", "The basins leave out 3% of the cell, where the density is under 0.001 electrons per bohr³ or belongs to no atom.", "The remaining notes are on the crystal's structure and ground state.", "Only some starts reach its moments, and DFT often gives such a metal moments that the real one lacks, so this one's may not be real."]}, "run_times": {"this_property": ["Our DFT code, r²SCAN single point with Bader charges (24 atoms, 128 k-points, spin-polarised): 87 s on 16 vCPUs (AMD EPYC)."]}}